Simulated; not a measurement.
{"material": "P3₁21 IrGe₄(10-11) on Fm-3m ZrN(100)", "family": "joints between two conductors", "design": {"substrate": "ZrN", "film": "IrGe4", "fit": 1}, "method": "One abrupt interface between two stoichiometric slabs in vacuum, at 0 K, with the film strained to the substrate. Indices are on the axes of each space group's standard setting. Each crystal was relaxed beforehand in r²SCAN+rVV10 in VASP. The learned potential PET-MAD ranked its faces and endings, and with D3 chose the arrangement, and but for magnetic metals and some other magnets set the film's thinning and inner displacements and each slab's far face, which DFT holds as they are. r²SCAN+rVV10 in our DFT code (PAW, 480 eV, dipole correction) relaxed up to 6 Å on each side of the interface, and the same atoms of each slab alone, for up to three pairs of endings. The values are those of the pair with the highest work of separation less the cost of its two cuts, which is the potential's less what the bare slabs gain in DFT.", "check_against_measurements": {"summary": "The works were compared with published values for 30 pairs. The 6 pairs of solid elements, whose values rest on estimated surface energies, were 0.27 J/m² off (root mean square), but the 24 of a metal on a carbide, nitride or boride, mostly measured as liquid drops and then raised by 28% (the median by which the solid metals' calculated surface energies exceed their liquids' measured surface tensions), were 1.3 J/m² too high on average, and their differences hardly beat predicting none (1.15 against 1.26 J/m²). The work functions of 41 faces, nearly all of elements, were 0.31 eV off, and 0.11 eV too low on average. Works between other compounds, and the distance, are unchecked. About a fifth of the library was added after this comparison: most of its magnets, ordered alloys and semimetals, every crystal of over 24 atoms, and those with Pr, Nd or a noble gas.", "properties": {"work of separation": {"bar": "missed, with an error in a change of 1.18 J/m², against a bar of 0.45 and 1.44 for predicting no change", "least_change_taken_as_resolved": "1.45 J/m²"}, "contact potential": {"bar": "missed, with an error in a change of 0.41 eV, against a bar of 0.30 and 0.82 for predicting no change", "least_change_taken_as_resolved": "0.45 eV"}}}, "warnings": ["Nothing tests how far the two crystals would react in time, or whether this interface could be grown. Other faces, endings or oxygen contents can give very different values."], "substrate": {"formula": "ZrN", "space_group": "Fm-3m", "lattice_lengths_A": [4.58, 4.58, 4.58], "face": "(100)", "cells_in_the_ending": 1, "outer_planes_before_relaxing": "ZrN, ZrN at 2.3 Å", "on_the_relaxed_bare_face": "each element's outermost atom lies at a depth of 0.0 Å for N and 0.2 Å for Zr", "bare_work_function_eV": 2.18}, "film": {"formula": "IrGe4", "space_group": "P3_121", "lattice_lengths_A": [6.206, 6.206, 7.779], "face": "(10-11)", "cells_in_the_ending": 1, "outer_planes_before_relaxing": "Ge₃, Ge at 0.5 Å, Ir₃ at 1.1 Å, Ge at 1.7 Å", "on_the_relaxed_bare_face": "each element's outermost atom lies at a depth of 0.0 Å for Ge and 1.0 Å for Ir", "note": "The lattice lengths are the unstrained crystal's, and the bare levels the strained film's.", "bare_work_function_eV": 4.71}, "fit": "1 cell of IrGe₄(10-11) on 6 of ZrN(100), with [1-210] along [011], in 62.9 Å² and 117 atoms; the film is strained by +4.4% and +2.8% in the plane and −2.1% along its normal", "values": {"work_of_separation_J_per_m2": 1.93, "shortest_distance_across_A": 2.51, "contact_potential_eV": 2.53}, "standard_errors": {}, "definitions": {"work_of_separation_J_per_m2": "The energy to part the interface into two relaxed slabs, with the film still strained.", "shortest_distance_across_A": "The shortest distance between an atom of the substrate and one of the film.", "contact_potential_eV": "The film's work function less the substrate's, on the bare faces that join."}, "search": ["the learned potential PET-MAD, with D3's dispersion, relaxed 32 placings of 2 pairs of endings, and has a work of separation of 1.77 J/m² for this one", "ZrN ends, before relaxing and in one cell of its face, in ZrN, ZrN at 2.3 Å", "IrGe₄ ends, before relaxing and in one cell of its face, in Ge₃, Ge at 0.5 Å, Ir₃ at 1.1 Å, Ge at 1.7 Å", "IrGe₄ is chiral, and the search may have laid it in either hand"], "other_endings": ["in the same DFT with IrGe₄ ending in Ge₄, Ge₃ at 1.2 Å, Ge at 1.6 Å, Ir₃ at 2.2 Å, which ranks 0.39 J/m² behind: contact potential +2.28 eV and work of separation 1.53 J/m², with a bare work function of 4.46 eV for IrGe₄ and Ge–N nearest across (its joined cell's furthest atom, of Ge, moved 0.40 Å)"], "bonding": "shortest distance across 2.51 Å (Ge–N, the film's atom first); contacts within 1.17 times their covalent radii and 0.7 Å of both atoms' shortest: Ge–Zr 17.5 per nm² at 2.75–3.45 Å, Ir–Zr 4.8 per nm² at 2.79–2.90 Å", "structure": {"cell_A": [[-6.477, 0.0, 0.0], [-3.239, -9.716, 0.0], [0.0, 0.0, 40.32]], "symbols": "Zr N Zr N Zr N Zr N Zr N Zr N Zr N Zr N Zr N Zr N Zr N Zr N Zr N Zr N Zr N Zr N Zr N Zr N Zr N Zr N Zr N Zr N Zr N Zr N Zr N Zr N Zr N Zr N Zr N Zr N Zr N Zr N Zr N Zr N Zr N Zr N Ge Ge Ge Ge Ge Ge Ge Ge Ir Ir Ir Ge Ge Ge Ge Ge Ge Ge Ge Ge Ge Ge Ge Ir Ir Ir Ge Ge Ge Ge Ge Ge Ge Ge Ge Ge Ge Ge Ir Ir Ir Ge Ge Ge Ge", "substrate_atoms": 72, "positions_from_the_learned_potential_A": [[-4.86, -4.86, 7.54], [-6.47, -3.24, 7.34], [-6.48, -6.48, 9.73], [-4.86, -4.86, 9.69], [-4.86, -4.86, 12.0], [-3.24, -6.48, 12.0], [-6.48, -6.48, 14.29], [-4.86, -4.86, 14.29], [-4.86, -4.85, 16.57], [-6.48, -6.48, 16.6], [-6.52, -6.45, 18.82], [-4.88, -4.87, 18.82], [-4.86, -1.62, 7.54], [-9.71, -9.71, 7.34], [-6.48, -3.24, 9.73], [-4.86, -1.62, 9.69], [-4.86, -1.62, 12.0], [-3.24, -3.24, 12.0], [-6.48, -3.24, 14.29], [-4.86, -1.62, 14.29], [-4.85, -1.62, 16.58], [-6.47, -3.23, 16.68], [-6.45, -3.24, 19.1], [-4.86, -1.61, 18.84], [-8.1, -4.86, 7.54], [-3.23, -3.24, 7.34], [-3.24, -6.48, 9.73], [-8.09, -4.86, 9.69], [-1.62, -4.86, 12.0], [-6.48, -6.48, 12.0], [-3.24, -6.48, 14.29], [-1.62, -4.86, 14.29], [-1.62, -4.85, 16.56], [-3.24, -6.48, 16.69], [-3.22, -6.47, 19.06], [-1.64, -4.81, 18.77], [-1.62, -1.62, 7.54], [-6.47, -9.71, 7.34], [-3.24, -3.24, 9.73], [-1.62, -1.62, 9.69], [-1.62, -1.62, 12.0], [-6.48, -3.24, 12.0], [-3.24, -3.24, 14.29], [-1.62, -1.62, 14.29], [-1.62, -1.62, 16.58], [-3.24, -3.24, 16.61], [-3.22, -3.23, 18.82], [-1.59, -1.6, 18.87], [-4.86, -8.1, 7.54], [-6.47, -6.48, 7.34], [-3.24, -0.0, 9.73], [-4.86, -8.1, 9.69], [-4.86, -8.1, 12.0], [-0.0, 0.0, 12.0], [-3.24, 0.0, 14.29], [-4.86, -8.1, 14.29], [-4.87, -8.1, 16.58], [-3.23, -0.0, 16.68], [-3.28, -0.01, 19.16], [-4.81, -8.14, 18.8], [-8.1, -8.1, 7.54], [-3.23, -6.48, 7.34], [-0.0, -0.0, 9.73], [-8.09, -8.1, 9.69], [-8.1, -8.1, 12.0], [-3.24, 0.0, 12.0], [0.0, 0.0, 14.29], [-8.1, -8.1, 14.29], [-8.09, -8.1, 16.58], [-6.48, -0.0, 16.65], [-6.46, -0.0, 18.82], [-8.11, -8.12, 18.84], [-6.43, -1.38, 32.48], [-5.2, -9.33, 32.98], [-7.85, -9.35, 32.86], [-3.16, -7.32, 32.89], [-2.5, -2.17, 31.82], [-7.33, -5.48, 31.36], [-4.38, -4.12, 31.39], [-5.47, -7.31, 31.12], [-6.47, -9.63, 30.66], [-6.64, -3.11, 30.67], [-3.16, -6.23, 30.53], [-8.85, -8.7, 30.4], [-4.48, -1.91, 29.72], [-0.99, -0.76, 29.77], [-2.4, -3.88, 29.56], [-6.32, -8.41, 28.48], [-8.12, -6.42, 28.5], [-4.64, -6.39, 28.47], [-6.25, -4.35, 28.48], [-8.88, -8.78, 27.33], [-4.15, -2.27, 27.23], [-1.22, -1.13, 27.18], [-2.27, -4.13, 26.89], [-3.17, -6.49, 26.38], [-6.61, -9.68, 26.31], [-6.4, -3.16, 26.24], [-5.52, -5.53, 25.73], [-4.44, -8.53, 25.44], [-7.41, -7.39, 25.38], [-5.63, -0.83, 25.19], [-2.96, -5.27, 24.19], [-4.87, -3.24, 24.14], [-1.39, -3.24, 24.14], [-3.03, -1.25, 24.15], [-5.62, -5.76, 23.14], [-3.99, -8.94, 22.89], [-7.71, -7.79, 22.9], [-5.39, -1.02, 22.24], [-6.39, -3.41, 22.06], [-3.38, -6.48, 22.04], [-3.07, -0.0, 21.99], [-2.03, -2.17, 21.32], [-7.57, -5.58, 21.34], [-4.17, -4.22, 21.25], [-5.39, -7.61, 21.02]], "relaxed_positions_A": [[-4.86, -4.86, 7.54], [-6.47, -3.24, 7.34], [-6.48, -6.48, 9.73], [-4.86, -4.86, 9.69], [-4.86, -4.86, 12.0], [-3.24, -6.48, 12.0], [-6.48, -6.48, 14.29], [-4.86, -4.86, 14.29], [-4.85, -4.84, 16.58], [-6.48, -6.48, 16.58], [-6.5, -6.45, 18.82], [-4.89, -4.89, 18.78], [-4.86, -1.62, 7.54], [-9.71, -9.71, 7.34], [-6.48, -3.24, 9.73], [-4.86, -1.62, 9.69], [-4.86, -1.62, 12.0], [-3.24, -3.24, 12.0], [-6.48, -3.24, 14.29], [-4.86, -1.62, 14.29], [-4.86, -1.61, 16.57], [-6.47, -3.23, 16.68], [-6.45, -3.24, 19.12], [-4.85, -1.61, 18.81], [-8.1, -4.86, 7.54], [-3.23, -3.24, 7.34], [-3.24, -6.48, 9.73], [-8.09, -4.86, 9.69], [-1.62, -4.86, 12.0], [-6.48, -6.48, 12.0], [-3.24, -6.48, 14.29], [-1.62, -4.86, 14.29], [-1.61, -4.87, 16.57], [-3.24, -6.48, 16.68], [-3.23, -6.47, 19.1], [-1.65, -4.81, 18.77], [-1.62, -1.62, 7.54], [-6.47, -9.71, 7.34], [-3.24, -3.24, 9.73], [-1.62, -1.62, 9.69], [-1.62, -1.62, 12.0], [-6.48, -3.24, 12.0], [-3.24, -3.24, 14.29], [-1.62, -1.62, 14.29], [-1.62, -1.62, 16.58], [-3.24, -3.24, 16.61], [-3.21, -3.23, 18.83], [-1.59, -1.6, 18.83], [-4.86, -8.1, 7.54], [-6.47, -6.48, 7.34], [-3.24, -0.0, 9.73], [-4.86, -8.1, 9.69], [-4.86, -8.1, 12.0], [0.0, 0.0, 12.0], [-3.24, 0.0, 14.29], [-4.86, -8.1, 14.29], [-4.87, -8.09, 16.6], [-3.24, -0.0, 16.67], [-3.27, -0.0, 19.15], [-4.81, -8.14, 18.78], [-8.1, -8.1, 7.54], [-3.23, -6.48, 7.34], [-0.0, -0.0, 9.73], [-8.09, -8.1, 9.69], [-8.1, -8.1, 12.0], [-3.24, 0.0, 12.0], [0.0, 0.0, 14.29], [-8.1, -8.1, 14.29], [-8.1, -8.11, 16.57], [-6.48, -0.0, 16.67], [-6.47, 0.01, 18.86], [-8.11, -8.11, 18.81], [-6.46, -1.37, 32.49], [-5.23, -9.33, 32.99], [-7.88, -9.34, 32.87], [-3.19, -7.31, 32.9], [-2.53, -2.16, 31.83], [-7.36, -5.47, 31.37], [-4.41, -4.11, 31.4], [-5.5, -7.31, 31.14], [-6.5, -9.62, 30.67], [-6.67, -3.1, 30.68], [-3.19, -6.22, 30.55], [-8.88, -8.69, 30.41], [-4.51, -1.9, 29.74], [-1.01, -0.75, 29.78], [-2.43, -3.87, 29.57], [-6.35, -8.4, 28.49], [-8.15, -6.41, 28.52], [-4.67, -6.39, 28.49], [-6.27, -4.34, 28.49], [-8.91, -8.77, 27.34], [-4.18, -2.26, 27.25], [-1.25, -1.12, 27.19], [-2.3, -4.12, 26.91], [-3.2, -6.48, 26.4], [-6.64, -9.67, 26.32], [-6.43, -3.15, 26.25], [-5.55, -5.51, 25.72], [-4.48, -8.5, 25.41], [-7.43, -7.37, 25.4], [-5.66, -0.8, 25.23], [-2.96, -5.27, 24.2], [-4.94, -3.15, 24.14], [-1.42, -3.21, 24.17], [-3.07, -1.22, 24.16], [-5.64, -5.69, 23.15], [-4.04, -8.94, 22.88], [-7.78, -7.82, 22.93], [-5.48, -0.98, 22.13], [-6.43, -3.39, 22.01], [-3.4, -6.46, 22.0], [-3.16, -0.01, 21.95], [-2.05, -2.16, 21.45], [-7.57, -5.6, 21.36], [-4.15, -4.16, 21.32], [-5.5, -7.57, 21.12]], "largest_force_eV_per_A": 0.049}, "run_times": ["structure search with the learned potential PET-MAD and D3 (117 atoms): 197 s on 16 vCPUs (AMD EPYC).", "r²SCAN+rVV10 relaxation of a slab in our DFT code, 5 runs (45 to 117 atoms): 88 to 538 s each on 16 vCPUs (AMD EPYC).", "r²SCAN+rVV10 single point of a slab in our DFT code, 5 runs (45 to 117 atoms): 52 to 291 s each on 16 vCPUs (AMD EPYC)."]}